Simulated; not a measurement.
{"step": "HF* → F* + H*", "face": "Ir(111)", "about": "Part of a network of reactions for the thermal atomic layer deposition of Ir on itself. The slab was cut from the crystal at rev-vdW-DF2's lattice (a = 3.859 Å), and is 11.1 Å thick, with its lowest 67% of atoms held. In rev-vdW-DF2's tests of this slab with Cl, CO and an adatom, a finer k-mesh than the energies' moved an energy of adsorption by up to 0.02 eV (1.0%), a wider cell (where the site was the same) by 0.05 eV (2.3%), and more held layers by 0.06 eV (2.9%), where the percentages are of those energies' mean size.", "method": "Plane-wave PAW DFT in our DFT code. rev-vdW-DF2 made the structures and vibrations, from starts that learned potentials proposed, and r²SCAN+rVV10, optB88-vdW and RPBE are single points on those structures. optB88-vdW is close kin to rev-vdW-DF2, so their agreement shows little, and RPBE has no dispersion, so it binds large fragments too weakly. A star marks what is adsorbed. Each fragment is alone in its cell on a clean face, where a film that grows is crowded and rough. Energies are electronic, with no zero-point energy unless they say so. The slab is Ir96, with its lowest 64 atoms held, in a cell of 1.03 nm² by 27.5 Å, with a dipole correction. Its k-mesh is 2×2 shifted for structures and 3×3 shifted for energies, which are extrapolated from a Gaussian smearing of 0.2 eV. Each energy had a search for lower electronic states. rev-vdW-DF2's also tested for a magnet, and the other methods have spin only where it found one. Wavenumbers are with the slab held still, so by the reduced mass the stretch of a bond to one of its atoms is too low, by up to about half where that atom is much the lighter. Reactants and products are each at their lowest found, and apart, from runs that aren't among those timed here. Free molecules and solids were relaxed in rev-vdW-DF2 too, in cells and meshes of their own, and each method has one cutoff for them and the slab. Atoms count as bonded within 1.22 times the sum of their covalent radii plus 0.1 Å, and hollows of different stacking aren't told apart.", "search": "The learned potential PET-MAD began 18 scans and 40 guesses with the bonds half made, and refined the lowest, which it also tried at 24 other places. DFT tried 1 of the lowest paths, and a lower one may exist. Moves between sites and conformers are taken to be faster than the step. One calculator jumped between all these structures, which is the likely cause of any warning on its trajectory's energy.", "known_errors": ["Against 15 barriers of small molecules on Ru, Rh, Ir and NiAl, derived from measurements (three are those of functionals that match molecular beams, one of them RPBE), the mean absolute error was 0.41 eV (46% of the mean size) in rev-vdW-DF2, 0.50 (55%) in r²SCAN+rVV10, 0.35 (39%) in optB88-vdW and 0.16 (18%) in RPBE. On average rev-vdW-DF2 put the 7 from the gas 0.56 eV (77%) too low, the 5 splittings on the surface 0.29 eV (31%) too low and the 3 recombinations 0.28 eV (22%) too high. In rev-vdW-DF2, 29 differences between them of over 0.2 eV (0.87 on average) were 58% off, and 86% had the right sign. So rev-vdW-DF2 missed our pass mark (0.2 eV and 25%, with differences under 50% off and 85% right in sign). RPBE met it. Trends between faces are barely tested. No measured case had a halogen, a precursor or a large ligand, or was on Mo or a silicide.", "A random 162 steps were searched again on PET-MAD alone, about three times as hard and from another seed. In rev-vdW-DF2 its top was over 0.1 eV lower (about 14% of a typical barrier) in 24, and that much higher in 11. Only 10 of the lower ones were converged saddles that lead to the products, and those were at most 0.5 eV lower.", "As a test of the program alone, VASP made r²SCAN+rVV10 single points on the same structures for 1099 steps of smaller fragments without spin. Its barriers differed from our DFT code's by a mean 0.004 eV (0.6% of their mean size), and by at most 0.03."], "outcome": "The top is a saddle that was converged on DFT's forces, with a negative curvature along its mode. DFT relaxations from its two sides gave the structures before and after it. Those could stop at 0.05 eV/Å, so either may be a shelf and no true minimum.", "top_above_the_reactants_eV": {"rev-vdW-DF2": 0.5, "r²SCAN+rVV10": 0.44, "optB88-vdW": 0.53, "RPBE": 0.77, "range": "0.33 eV, 59% of their mean size (0.09 eV without RPBE)"}, "top_above_the_free_molecule_eV": {"rev-vdW-DF2": 0.34, "r²SCAN+rVV10": 0.22, "optB88-vdW": 0.34, "RPBE": 0.74, "range": "0.52 eV, 127% of their mean size (0.12 eV without RPBE)", "signs": "agree"}, "reaction_energy_eV": {"rev-vdW-DF2": -0.08, "r²SCAN+rVV10": -0.24, "optB88-vdW": -0.11, "RPBE": 0.15, "range": "0.39 eV, 269% of their mean size (0.16 eV without RPBE)", "signs": "differ, but only by RPBE's"}, "rates": {"about": "By transition-state theory, at kT/h over the highest in free energy of the top and the two sides, with no tunnelling, diffusion or count of equivalent paths. Where two fragments meet, a constant is per site, and is to be multiplied by both coverages. The adsorbate's atoms vibrate harmonically on a rigid slab, with imaginary modes and those under 50 cm⁻¹ raised to that, which understates the entropy of what is loosely bound.", "°C": [200, 300, 400], "forward": {"rev-vdW-DF2_zero_point_change_to_the_top_eV": -0.12, "rev-vdW-DF2_prefactor_over_the_top_at_300_°C_per_s": "1.2e+11", "log10_rate_constant_per_s": {"rev-vdW-DF2": [7.0, 7.7, 8.2], "r²SCAN+rVV10": [7.7, 8.2, 8.6], "optB88-vdW": [6.7, 7.5, 8.0], "RPBE": [4.2, 5.4, 6.2], "range": [3.5, 2.8, 2.4], "range_without_RPBE": [1.0, 0.7, 0.6]}}, "backward": {"rev-vdW-DF2_zero_point_change_to_the_top_eV": -0.08, "rev-vdW-DF2_prefactor_over_the_top_at_300_°C_per_s": "4.1e+12", "log10_rate_constant_per_s": {"rev-vdW-DF2": [7.2, 8.2, 8.9], "r²SCAN+rVV10": [6.2, 7.3, 8.2], "optB88-vdW": [6.7, 7.8, 8.5], "RPBE": [6.9, 7.9, 8.6], "range": [1.0, 0.9, 0.7], "range_without_RPBE": [1.0, 0.9, 0.7]}}, "from_the_gas": {"about": "Of an ideal gas that is trapped at every collision, and then either leaves or takes this step, on 15 sites a nm².", "collisions_per_site_and_s_at_10_Pa": [18000.0, 16000.0, 15000.0], "log10_chance_per_collision": {"rev-vdW-DF2": [-4.9, -4.4, -4.0], "r²SCAN+rVV10": [-3.6, -3.4, -3.1], "optB88-vdW": [-4.9, -4.4, -4.1], "RPBE": [-9.2, -7.9, -7.0], "range": [5.6, 4.5, 3.9], "range_without_RPBE": [1.3, 1.0, 1.0]}}}, "in_rev-vdW-DF2": {"apart": {"HF*": "no bond to the slab", "F*": "F to 1 Ir", "H*": "H to 1 Ir"}, "along_the_path": {"before": {"eV_against_the_top_on_the_structures_mesh": -0.52, "parting_F1–H2_Å": 0.95, "bonded": "no bond to the slab"}, "top": {"eV_against_the_top_on_the_structures_mesh": 0.0, "parting_F1–H2_Å": 1.31, "bonded": "F to 1 Ir; H to 1 Ir"}, "after": {"eV_against_the_top_on_the_structures_mesh": -0.57, "parting_F1–H2_Å": 2.81, "bonded": "F to 1 Ir; H to 1 Ir"}}, "at_the_top": {"bonds_to_the_slab_Å": {"F1–Ir(s)": [2.15], "H2–Ir(s)": [1.8]}, "bader_charge_e": -0.29, "bader_charges_e": {"F1": -0.6, "H2": 0.3}, "work_function_eV": {"clean": 5.75, "with_it": 6.0}, "d_band_centre_of_the_bonded_atoms_when_clean_eV": -2.13, "largest_move_of_a_slab_atom_Å": 0.06, "wavenumbers_cm-1": "984i 105 234 400 544 1018", "structure_Å": "F1 0.00 0.00 2.11; H2 -0.59 -1.03 1.53; Ir(s) 0.26 0.48 0.03; Ir(s) -1.13 -1.90 0.06"}}, "notes": ["No barrier was sought between the gas and its adsorbed state."], "run_times": ["a search for a fragment's poses with the learned potential PET-MAD (98 atoms): 159 s on 16 vCPUs (AMD EPYC).", "a search for a step's saddles with the learned potential PET-MAD (98 atoms): 999 s on 16 vCPUs (AMD EPYC).", "rev-vdW-DF2 search for a saddle and its ends in our DFT code, with the learned potential PET-MAD choosing the steps (98 atoms): 968 s on 16 vCPUs (AMD EPYC).", "rev-vdW-DF2 relaxation of a slab in our DFT code (96 atoms): 58 s on 16 vCPUs (AMD EPYC).", "rev-vdW-DF2 single point on a slab in our DFT code, with a search for lower electronic states, 3 runs (96 to 98 atoms): 30 to 470 s each on 16 vCPUs (AMD EPYC).", "r²SCAN+rVV10 single point on a slab in our DFT code, with a search for lower electronic states, 2 runs (96 to 98 atoms): 193 to 206 s each on 16 vCPUs (AMD EPYC).", "optB88-vdW single point on a slab in our DFT code, with a search for lower electronic states, 2 runs (96 to 98 atoms): 52 to 53 s each on 16 vCPUs (AMD EPYC).", "RPBE single point on a slab in our DFT code, with a search for lower electronic states, 2 runs (96 to 98 atoms): 39 to 59 s each on 16 vCPUs (AMD EPYC).", "rev-vdW-DF2 force constants of an adsorbate by finite differences in our DFT code (98 atoms): 261 s on 16 vCPUs (AMD EPYC)."]}